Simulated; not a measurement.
{"formula": "RuGa2", "space_group": "Fddd", "property": "surface energy and band edges", "of": {"face": "(0 0 1)", "termination": "RuGa2, with RuGa2 at 2.17 Å beneath it as cut"}, "method": {"name": "r²SCAN on a slab, with HSE06 for the band edges that are marked so", "program": "dft", "known_error": "In our tests on ten faces, ionisation energies were on average 0.4 eV off in HSE06 and 0.8 in r²SCAN, and up to 1.1 and 1.7 too low (MgO), and seven faces' affinities 0.3 and 0.4 eV off on average, and up to 0.9 and 1.2; the surface energy is untested."}, "notes": ["The band edges given are the crystal's own.", "The surface stress is rough: in our test on one face of a metal, it went from 0.8 to 1.9 N/m with the mesh and the thickness.", "The cut breaks 20.7 Ru–Ga (2.56 Å), 10.3 Ga–Ga (2.58 Å) and 10.3 Ru–Ru (3.21 Å) bonds per nm², for the two new faces together.", "The slab is bare and stoichiometric. A learned potential (PET-OMat) chose its cut and starting positions, from which r²SCAN relaxed it, with its middle held. A reconstruction may have been missed.", "The remaining notes are on the crystal's structure and ground state.", "In an intermetallic compound, boride, carbide or silicide of a transition metal, the gap in r²SCAN can be too wide as well as too narrow."], "caution": "Some of these results are doubtful; see the notes after them.", "structure": {"origin_choice": 2, "cell": {"a": 4.726, "b": 8.186, "c": 8.682}, "sites": [["Ru", "8a", 0.125, 0.125, 0.125], ["Ga", "16f", 0.125, 0.4556, 0.125]], "relaxed_in": "r²SCAN", "starting_structure": "a calculated one from the Materials Project", "slab": {"atoms": 36, "thickness_A": 26.0, "surface_cell": {"a": 4.73, "b": 4.73, "gamma": 60.0}}}, "values": {"surface_energy_J_per_m2": 1.81, "ionisation_energy_eV": 4.1, "electron_affinity_eV": 3.84, "ionisation_energy_hse06_eV": 4.01, "electron_affinity_hse06_eV": 3.43, "work_function_eV": 4.44, "gap_at_face_eV": 0.0, "tensile_surface_stress_averaged_over_directions_N_per_m": 4.8, "outer_atoms_move_out_from_slab_middle_A": {"Ru": -0.08, "Ga": 0.1}}, "ground_state": {"method": "r²SCAN", "program": "dft", "energy_above_hull_meV_per_atom": 0, "magnetic_order": "none"}, "notes_on_the_results": {"notes": ["The face has states of its own at the Fermi level. Moments or a larger reconstruction could open a gap and lower the energy.", "In the slab's middle the Fermi level lies 0.3 eV under the crystal's gap. In a thick crystal, charge would pass between the face and the inside and bend the bands, so the ionisation energy and the affinity may be too low by about as much.", "The band edges in HSE06 rest on its gap for the crystal, of 0.59 eV. In our tests on eight semiconductors of Ru or Ir, HSE06's gaps were 0.3 eV wider than measured on average, and r²SCAN's were the nearer in six.", "HSE06 was run on a mesh that is coarse for a slab with no gap, so its band edges are less sure."]}, "run_times": {"this_property": ["The learned potential PET-OMat, first guess at the structure, which DFT may not use (6 atoms): 11 s on 4 vCPUs (AMD EPYC).", "The learned potential PET-OMat, screening and relaxations of candidate slabs, 3 runs (at most 128 atoms): from 22 s (1 face) to 1.7 min (14 faces) on 16 vCPUs (Intel Xeon), summing to 2.5 min.", "r²SCAN relaxation in a fixed cell, 7 runs (cell with vacuum): from 17 s (24 atoms, 25 k-points, 6 steps) to 87 s (36 atoms, 64 k-points, 4 steps) on 16 vCPUs, summing to 6.2 min.", "r²SCAN relaxation in a fixed cell (24 atoms, 25 k-points, cell with vacuum, 7 steps): 35 s on 4 vCPUs (AMD EPYC 9R45).", "r²SCAN relaxation in a fixed cell (24 atoms, 64 k-points, cell with vacuum, 4 steps): 4 s on one H100 GPU.", "r²SCAN single point (24 atoms, 132 k-points, cell with vacuum): 4 s on one H100 GPU.", "r²SCAN single point, 6 runs: from 30 s (24 atoms, 25 k-points, cell with vacuum) to 2.4 min (24 atoms, 144 k-points, cell with vacuum) on 4 vCPUs, summing to 6.7 min.", "r²SCAN single point, 5 runs (cell with vacuum): from 17 s (24 atoms, 25 k-points) to 1.8 min (36 atoms, 132 k-points) on 16 vCPUs (AMD EPYC), summing to 6.2 min.", "HSE06 single point with band energies (6 atoms, 6×6×6 k-mesh, bands at 5 k-points): 16 s on 16 vCPUs (AMD EPYC).", "r²SCAN single point with band energies (6 atoms, 6×6×6 k-mesh, bands at 1 k-point): 8 s on 4 vCPUs (Intel Xeon Platinum 8259CL).", "HSE06 single point, 3 runs (24 atoms, 25 k-points, cell with vacuum): 6.1 to 29 min each on 16 vCPUs (AMD EPYC), summing to 46 min.", "Together these used 17 vCPU-hours and 8 s of an H100.", "These runs were for 3 cuts of its faces together."]}}